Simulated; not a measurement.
{"formula": "Bi2Fe4O9", "space_group": "Pbam", "property": "pair of antisites", "of": {"defect": "Bi and Fe on each other's sites", "charge": 0}, "method": {"name": "r²SCAN+U (U = 2.5 eV on Fe) supercell, relaxed in a fixed cell", "program": "dft", "known_error": "It wasn't checked against measurement; in seven tests a larger cell changed it by up to 0.34 eV, and may change it by more where the two atoms aren't neighbours or leave their sites."}, "notes": ["Two nearby atoms of unlike elements, from among Bi and Fe, were exchanged in an antiferromagnetic supercell of 120 atoms that repeats every 12.1 Å, and all atoms were relaxed in the fixed cell.", "Only the neutral defect was calculated, though in a crystal with a gap a charged one may cost less.", "An element's sites are numbered in the order in which the structure lists them.", "The values leave out spin–orbit coupling.", "The remaining notes are on the crystal's structure and ground state.", "A non-collinear magnetic order, of which none was calculated, may be lower.", "In our tests on oxides, the gap in r²SCAN with a U missed measured ones by 0.5 eV on average, and was about as often too wide as too narrow.", "r²SCAN+U can choose the wrong magnetic order, or give one to a crystal that really has none."], "caution": "Some of these results are doubtful; see the notes after them.", "structure": {"cell": {"a": 8.036, "b": 8.462, "c": 6.036}, "sites": [["Bi", "4g", 0.1796, 0.3245, 0], ["Fe", "4e", 0, 0, 0.2592], ["Fe", "4h", 0.1474, 0.6638, 0.5], ["O", "2d", 0, 0.5, 0.5], ["O", "4g", 0.1503, 0.0692, 0], ["O", "4h", 0.134, 0.0931, 0.5], ["O", "8i", 0.1304, 0.7938, 0.2415]], "relaxed_in": "r²SCAN+U (U = 2.5 eV on Fe)", "starting_structure": "a measured one from the Crystallography Open Database"}, "values": {"energy_to_exchange_two_nearby_atoms_eV": 2.13}, "ground_state": {"method": "r²SCAN+U", "program": "dft", "energy_above_hull_meV_per_atom": 0, "magnetic_order": "antiferromagnetic"}, "notes_on_the_results": {"notes": ["The cheapest pair is Bi–Fe2 (3.99 Å), whose exchange takes 2.13 eV.", "The mean distance to the atoms that were nearest to each site goes from 2.15 to 1.87 Å with Fe on Bi's site (3 O) and from 1.88 to 2.18 Å with Bi on Fe2's site (4 O, which end at 2.09 to 2.27 Å). The distances that shorten by 0.4 Å or more, to under 3.6 Å, are 1 Fe–O from 2.48 to 2.06 Å, 1 Bi–O from 3.67 to 2.47 Å, 1 Bi–O from 3.65 to 3.16 Å, 1 Fe–O from 3.89 to 3.32 Å, 1 Fe–O from 3.94 to 3.53 Å, 1 O–O from 3.80 to 3.17 Å and 3 more, which may include new bonds. Besides, 1 Fe and 1 O move by 0.7 to 1.3 Å.", "The exchanged atoms' moments: Fe +3.7 μB, against +3.7 on its own site. Each is counted in a sphere whose size follows the atom's shortest bond, so part of a change can come from that. The crystal's gap in r²SCAN+U is 2.60 eV, and the swap leaves 2.0 empty states in it, about 2.2 eV above the valence band. Further empty levels lie down to about 0.2 eV under the conduction band, and its filled levels lie up to about 0.2 eV above the valence band.", "With a U, electrons can settle in several states. Those beside the swap weren't fully searched, and no start moved an electron between atoms, so a lower state may have been missed.", "A learned potential (PET-OMat) finds the crystal itself ready to distort, which may be its own error, so DFT started from the undistorted crystal. Other minima weren't looked for, and one may be lower. Also relaxed: Bi–Fe2 (4.01 Å), 0.08 eV higher; Bi–Fe2 (3.59 Å), 0.34 eV higher; another Bi–Fe2 (3.59 Å), 0.35 eV higher; Bi–Fe1 (3.36 Å), 0.75 eV higher; Bi–Fe1 (3.47 Å), 0.78 eV higher; another Bi–Fe1 (3.36 Å), 0.80 eV higher; Bi–Fe1 (3.48 Å), 1.33 eV higher.", "The remaining notes are on the crystal's structure and ground state.", "In its magnetic order, a distortion shifts atoms by up to 0.01 Å, which is averaged out in the structure that is given."]}, "run_times": {"this_property": ["The learned potential PET-OMat, relaxations of a supercell with an antisite pair (120 atoms, 8 defect positions): 2.1 min on 16 vCPUs (AMD EPYC).", "r²SCAN+U relaxation in a fixed cell, 11 runs (120 atoms, 4 k-points, spin-polarised): from 2.8 min (6 steps) to 10 min (15 steps) on 16 vCPUs (AMD EPYC), summing to 81 min.", "r²SCAN+U single point, 12 runs (spin-polarised): from 18 s (60 atoms, 8 k-points) to 8.2 min (120 atoms, 16 k-points) on 16 vCPUs (AMD EPYC), summing to 28 min.", "Together these used 30 vCPU-hours.", "Its runs, timed or not, include those on the perfect crystal."]}}